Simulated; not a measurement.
{"formula": "BaCuCrSe3", "space_group": "P2_1/m", "property": "lattice thermal conductivity", "of": {"temperature_K": 600}, "method": {"name": "the phonons' Boltzmann equation with three-phonon, four-phonon and isotope scattering but none by spins, and wave-like tunnelling between branches, on forces from r²SCAN", "program": "The DFT code, phono3py 4.13 and FourPhonon 1.3, with our own scripts for the force constants", "known_error": "In our test of r²SCAN near 300 K on 7 crystals with such strongly damped phonons, it was typically a factor of 1.4 from the measured value, and mostly too low. None of those was a metal or a magnet, or held hydrogen."}, "notes": ["The crystal is taken as perfectly ordered, and any mixing of its elements on one kind of site, as in a solid solution, would usually lower the conductivity, and greatly if their masses differ widely.", "The conductivity is a mean over directions, for the perfect lattice as it is at 0 K, whether or not that survives to this temperature.", "The forces are those of the antiferromagnetic state that was calculated, at 0 K. Heat that the spins carry is left out, and so is their scattering of phonons. That scattering would lower the lattice's part, above all where the spins are disordered. In our test at 300 K, MnF₂, MnO and MnTe, and NiO and Fe₂O₃ with a U, came out at 0.7 to 1.4 times their measured conductivities, but Cr₂O₃ at 3.4 times.", "The strongest bonds set the cubic forces' share, which says little of a loosely held atom.", "The carriers' medians are weighted by the heat that each mode carries, and that of the free path needn't be the product of the other two. These medians follow whichever modes still carry the heat, so more scattering can raise them.", "Branches are counted from the lowest at each wavevector.", "The phonons' mesh has 735 wavevectors, and a listed mode's share of the heat is that of all its equivalent wavevectors together. The modes nearest Γ also stand for the longer waves that the mesh misses, so their shares, and those of the lowest frequencies, depend on the mesh.", "Tunnelling between branches is in the conductivity, and is left out of the shares of the heat and of the medians.", "An element's sites are numbered in the order in which the structure lists them.", "The heat capacity and the diffusivity too are the vibrations' alone.", "Wavevectors q are in the reciprocal axes of the conventional cell.", "The remaining notes are on the crystal's structure and ground state.", "r²SCAN can choose the wrong magnetic order, or give one to a crystal that really has none."], "caution": "Some of these results are doubtful; see the notes after them.", "values": {"conductivity_W_per_m_K": 1.1, "conductivity_by_axis_W_per_m_K": {"a": 0.81, "b": 1.6, "c": 0.97}, "principal_conductivities_W_per_m_K": [0.81, 1.0, 1.6], "isotopically_pure_conductivity_W_per_m_K": 1.1, "conductivity_in_100_nm_grains_W_per_m_K": 0.9, "conductivity_by_axis_within_one_100_nm_grain_W_per_m_K": {"a": 0.62, "b": 1.3, "c": 0.73}, "frequency_below_which_heat_is_carried_in_100_nm_grains_cm-1": {"50%": 40, "90%": 116}, "percent_of_heat_by_the_lowest_three_branches_in_100_nm_grains": 69, "lattice_thermal_diffusivity_mm2_per_s": 0.64, "isochoric_heat_capacity_MJ_per_m3_K": 1.75, "heat_carriers": {"median_free_path_nm": 16, "median_speed_km_per_s": 2.2, "median_lifetime_ps": 7.5, "percent_of_heat_capacity_that_carries_half_the_heat": 0.61}, "frequency_below_which_heat_is_carried_cm-1": {"50%": 35, "90%": 101}, "percent_of_heat_by_frequency_cm-1": {"0 to 20": 20, "20 to 40": 39, "40 to 60": 20, "60 to 80": 7, "80 to 100": 3, "100 to 120": 3, "120 to 140": 3, "over 140": 4}, "percent_of_heat_by_branch": {"1": 27, "2": 23, "3": 26, "4": 5, "5": 2, "6": 2, "7 to 36": 15}, "modes_that_carry_the_most_heat": [{"branch": 3, "at": "q = (0, 1/15, 0)", "equivalent_wavevectors": 2, "frequency_cm-1": 25, "speed_km_per_s": 4.4, "lifetime_ps": 26, "percent_of_heat": 3.8}, {"branch": 3, "at": "q = (1/7, 0, 0)", "equivalent_wavevectors": 2, "frequency_cm-1": 19, "speed_km_per_s": 3.3, "lifetime_ps": 34, "percent_of_heat": 3.0}, {"branch": 3, "at": "q = (0, 1/15, 1/7)", "equivalent_wavevectors": 4, "frequency_cm-1": 32, "speed_km_per_s": 4.0, "lifetime_ps": 14, "percent_of_heat": 2.8}, {"branch": 1, "at": "q = (0, 0, 1/7)", "equivalent_wavevectors": 2, "frequency_cm-1": 11, "speed_km_per_s": 2.5, "lifetime_ps": 59, "percent_of_heat": 2.6}, {"branch": 2, "at": "q = (0, 0, 1/7)", "equivalent_wavevectors": 2, "frequency_cm-1": 13, "speed_km_per_s": 2.3, "lifetime_ps": 60, "percent_of_heat": 2.3}, {"branch": 3, "at": "q = (1/7, 0, −1/7)", "equivalent_wavevectors": 2, "frequency_cm-1": 26, "speed_km_per_s": 3.6, "lifetime_ps": 22, "percent_of_heat": 2.2}, {"branch": 1, "at": "q = (0, 1/15, 0)", "equivalent_wavevectors": 2, "frequency_cm-1": 13, "speed_km_per_s": 2.3, "lifetime_ps": 53, "percent_of_heat": 2.2}, {"branch": 2, "at": "q = (1/7, 1/15, 0)", "equivalent_wavevectors": 4, "frequency_cm-1": 20, "speed_km_per_s": 2.5, "lifetime_ps": 25, "percent_of_heat": 2.1}], "heat_capacity_weighted_anharmonic_linewidth_percent_of_frequency": 7.4, "cubic_forces_at_classical_thermal_displacements_percent_of_harmonic": 28, "four_phonon_percent_of_heat_carrying_phonons_scattering": 12, "tunnelling_percent_of_conductivity": 15}, "structure": {"cell": {"a": 8.128, "b": 3.98, "c": 9.095, "beta": 107.73}, "sites": [["Ba", "2e", 0.2109, 0.25, 0.2603], ["Cu", "2e", 0.0742, 0.25, 0.5864], ["Cr", "2e", 0.6707, 0.25, 0.149], ["Se", "2e", 0.1244, 0.25, 0.866], ["Se", "2e", 0.5369, 0.25, 0.858], ["Se", "2e", 0.7575, 0.25, 0.4471]], "relaxed_in": "r²SCAN", "starting_structure": "a calculated one from the Alexandria database"}, "ground_state": {"method": "r²SCAN", "program": "dft", "energy_above_hull_meV_per_atom": 17, "magnetic_order": "antiferromagnetic"}, "notes_on_the_results": {"notes": ["The force constants were fitted to the forces in 58 randomly displaced supercells, without the long-range forces of Born charges, which couldn't be calculated.", "The direction of the lowest principal value lies 4° from a.", "The conductivity would be 13% higher without four-phonon scattering, and unchanged in the relaxation-time approximation.", "Our own correction for the longest sound waves, which phono3py's mesh samples poorly, gives 12% of the conductivity.", "The grains' walls are taken to scatter every phonon. The conductivity in grains includes 0.17 W/(m K) of tunnelling, which was calculated again with the walls' scattering added to the modes' widths. The values by axis within one grain include tunnelling.", "Tunnelling isn't calculated again for the mean values without four-phonon scattering and with one isotope of each element, but is held at 0.17 W/(m K).", "By the fitted force constants, the lowest optical mode at Γ is 46 cm⁻¹, with 43% of its kinetic energy on Se (31% on Se3), 29% on Ba and 26% on Cu; and the lowest mode of the waves that double the cell, at q = (1/2, 0, 1/2), is 25 cm⁻¹, with 57% of its kinetic energy on Se (31% on Se3 and 19% on Se2), 23% on Cu and 10% on Cr. Under 40 cm⁻¹ the fit can be off by tens of cm⁻¹, and can hide a weak instability. A mode can be low because its atoms are heavy, so these shares needn't show which atom is held most loosely.", "At 600 K its phonons are strongly damped. Heat then also shifts their frequencies, which is left out, and can change the value by a third or more.", "A separate calculation of its harmonic spectrum, by frozen waves, found no imaginary mode at its own wavevectors.", "The remaining notes are on the crystal's structure and ground state.", "Without a U, the gap in r²SCAN of a compound with moments on an open d shell can be several times too narrow."]}, "run_times": {"this_property": ["Drawing of randomly displaced supercells: 2 s on 4 vCPUs (AMD EPYC).", "r²SCAN single point, 62 runs (spin-polarised): from 63 s (72 atoms, 12 k-points) to 15 min (120 atoms, 24 k-points) on 16 vCPUs, summing to 3.7 h.", "PBEsol+U single point, 12 runs (24 atoms, spin-polarised): from 17 s to 58 s (both of those: 18 k-points) on 4 vCPUs (Intel Xeon), summing to 6.6 min.", "PBEsol+U single point, 2 runs (24 atoms, spin-polarised): 34 s (80 k-points) and 1.9 min (96 k-points) on 16 vCPUs.", "PBEsol+U search for the lowest filling of the orbitals, 2 runs (24 atoms, 6 k-points, spin-polarised, light settings): 32 to 44 s each on 4 vCPUs (Intel Xeon).", "PBEsol+U relaxation (24 atoms, 72 k-points, spin-polarised, 6 steps): 37 s on 16 vCPUs (AMD EPYC).", "PBEsol+U single point with band energies, 2 runs (24 atoms, 80 k-points, spin-polarised): 45 s (bands at 5 k-points) and 57 s (bands at 100 k-points) on 16 vCPUs.", "phono3py and FourPhonon, phonon Boltzmann transport with three-phonon scattering and randomly sampled four-phonon processes, after a fit of force constants to given forces (12 atoms, 735 three-phonon q-points): 4.8 min on 16 vCPUs (Intel Xeon).", "Together these used 63 vCPU-hours."]}}